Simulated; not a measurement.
{"formula": "Y3Mg3PdCuAg", "space_group": "P-6", "property": "optical response and colour of a metal", "method": {"name": "r²SCAN", "program": "dft", "known_error": "In our tests on 21 metals, its reflectance near 633 nm missed the measured one by 4 percentage points in the median, but by 19 to 28 in copper, TiN and AuAl₂, and in an earlier test by 38 in VN."}, "notes": ["The spectrum is that of independent particles, without local fields or spin–orbit coupling. The free electrons' damping isn't calculated, but taken as 0.1 eV. The transitions between bands are smeared by 0.1 eV, and their lifetimes, which would smooth peaks and dips, are left out.", "A reflectance is a flat surface's at normal incidence, and the colour is that of its mirror reflection in daylight. They and ε are means over polarisations. The film is free-standing and has that mean ε, and the sunlight is AM1.5G. The sphere is far smaller than the wavelength, and a value for a range is a mean over photon energy.", "The lowest plasmon is taken as the first energy at which ε₁ rises through zero with an ε₂ under 2, or under 5 if that zero is sharp. The strongest peak of energy loss can lie far higher. Over 8 eV ε₁ often grazes zero, so the plasmon can be many eV wide, and another zero could have counted. Its energy hasn't been tested against measurement."], "structure": {"cell": {"a": 7.56, "c": 4.03}, "sites": [["Y", "3j", 0.3193, 0.07, 0], ["Mg", "3k", 0.0939, 0.6658, 0.5], ["Pd", "1b", 0, 0, 0.5], ["Cu", "1c", "1/3", "2/3", 0], ["Ag", "1f", "2/3", "1/3", 0.5]], "relaxed_in": "r²SCAN", "starting_structure": "a calculated one from the Open Quantum Materials Database"}, "values": {"unscreened_plasma_energy_of_free_electrons_eV": 3.75, "least_unscreened_plasma_energy_over_polarisations_eV": 2.95, "polarisation_of_plasmon_and_onset": "along c", "lowest_plasmon_eV": 11.54, "interband_onset_eV": null, "reflectance_percent": {"450 nm": 53, "550 nm": 65, "633 nm": 65, "650 nm": 64}, "permittivity_at_633_nm": {"ε1": -10, "ε2": 17}, "interband_ε2": {"0.5 eV": 99, "0.75 eV": 59, "1 eV": 30, "1.25 eV": 20, "1.5 eV": 21, "2 eV": 16, "3 eV": 8.0, "5 eV": 4.9}, "plasmonic_quality_−ε1/ε2_at_633_nm": 0.6, "colour_CIELAB": {"L*": 84, "a*": -3, "b*": 10, "C*": 10}, "sunlight_absorbed_by_an_opaque_piece_percent": 34, "daylight_through_a_10_nm_film_percent": 31, "width_of_hyperbolic_range_eV": 0.0, "absorption_of_a_small_sphere_in_water_um2_per_um3": {"400 to 700 nm": 25, "700 to 1350 nm": 5.4}, "mean_interband_ε2_from_800_to_2500_nm": 40}, "ground_state": {"method": "r²SCAN", "program": "dft", "energy_above_hull_meV_per_atom": 0, "magnetic_order": "none"}, "notes_on_the_results": {"notes": ["The free electrons' plasma energy is 3.75 eV (2.9 across c and 5.0 along c). The plasmon is given for light polarised along c, where the crystal conducts best. With the transitions between bands, the lowest plasmon lies at 11.54 eV, where that polarisation's ε₁ rises through zero and ε₂, with the free electrons' part, is 0.66.", "For light polarised along c, the ε₂ of the transitions between bands is already over 1 at 0.3 eV, the lowest energy that is looked at, so no onset is given. A clear window, in which it stays under 1 just above the plasmon, is looked for only where the plasmon lies under 5 eV.", "At 633 nm, depending on the polarisation, it reflects 66% across c and 63% along c, a contrast of 2 points by the unrounded values.", "The absorption of a small sphere of it in water has no strong, clear peak between 0.5 and 5 eV, but rises to 81 μm² per μm³ by 5 eV. The sphere's plasmon needs ε₁ near −3.5 and a small ε₂."]}, "run_times": {"this_property": ["r²SCAN single point with independent-particle optics (9 atoms, 396 k-points, 139 bands, k·p interpolation between the k-points): 95 s on 4 vCPUs (AMD EPYC)."]}}